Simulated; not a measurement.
{"formula": "BaPtSi2", "space_group": "R-3m", "property": "orbital make-up of the electronic states", "method": {"name": "r²SCAN, with Löwdin's projections of the states", "program": "our DFT code", "known_error": "In our tests on 61 crystals, our DFT code and VASP agreed within 0.05 eV on a centre and 1 point on a share nine times in ten, but another choice of orbitals often changes a share by 10 to 60% of itself, and typically moves a centre by 0.1 eV, or by 0.3 for an early metal's d and 0.7 for a metal's p."}, "notes": ["Our DFT code projects the states on free atoms' orbitals, made orthogonal by Löwdin's method, and our own script averages over energy, so counts and shares are approximate.", "A shell's centre is the mean energy of the middle 80% of its filled states, over all its element's atoms, and its marks are the means around their 10% and 90% points. Its count includes its share of the bonds, so a formally empty shell has one too.", "Energies are from the Fermi level, and states are counted down to −12 eV, or −17 for Ba 5p and Si 3p. A shell may have gaps between its marks, so its centre is a mean and needn't be a level. Weight in a distant band can pull a mark far out, and the centre too.", "Densities of states are of both spins, and are converged to about 5%, except beside narrow peaks and in dips. Those at the Fermi level are averaged over about 0.1 eV, so beside a steep edge they take in its tail.", "The rest of the states lies in shells that aren't named, such as most elements' outer s, or in no orbital, as between the atoms. Most metals' empty p shells aren't projected on, so their neighbours' counts and shares take in part of that weight.", "The empty d shell of Ba is projected on for the shares, and not for the counts.", "The d shell of Ba is wide enough to take in part of the neighbours' states, so its weight at the Fermi level can be too high.", "These states are calculated without spin–orbit coupling, which would split Ba 5p and Pt 5d."], "values": {"filled_shells": {"Ba 5p": {"electrons_per_atom": 6.0, "centre_eV": -13.56, "lower_mark_eV": -13.9, "upper_mark_eV": -12.6}, "Pt 5d": {"electrons_per_atom": 9.0, "centre_eV": -4.27, "lower_mark_eV": -6.7, "upper_mark_eV": -2.3}, "Si 3p": {"electrons_per_atom": 3.1, "centre_eV": -3.38, "lower_mark_eV": -8.5, "upper_mark_eV": -0.6}}, "states_at_the_fermi_level_per_eV_per_atom": 0.32, "mean_states_per_eV_per_atom_in_ranges_from_the_fermi_level": {"−1.5 to 0 eV": 0.52, "−0.3 to 0 eV": 0.35, "0 to 0.3 eV": 0.32, "0 to 1.5 eV": 0.32}, "shares_at_the_fermi_level_percent": {"Si 3p": 44, "Ba 5d": 32, "Pt 5d": 12, "the rest": 12}, "states_at_the_fermi_level_per_eV_per_atom_of_its_element": {"Ba 5d": 0.41, "Pt 5d": 0.15, "Si 3p": 0.29}}, "structure": {"cell": {"a": 4.141, "c": 18.078}, "sites": [["Ba", "3a", 0, 0, 0], ["Pt", "3b", 0, 0, 0.5], ["Si", "6c", 0, 0, 0.2056]], "relaxed_in": "r²SCAN", "starting_structure": "a calculated one from the Alexandria database"}, "ground_state": {"method": "r²SCAN", "program": "our DFT code", "energy_above_hull_meV_per_atom": 39, "magnetic_order": "none"}, "notes_on_the_results": {"notes": ["Within 1.5 eV of the Fermi level the density of states, per eV and atom and averaged over about 0.1 eV, is highest (0.73) at −0.65 eV. It stays above half of that from −1.93 to −0.28 eV, which reaches beyond those 1.5 eV. Within 1.5 eV of the Fermi level it is lowest (0.24) at the upper end of that range.", "The remaining notes are on the crystal's structure and ground state.", "Another structure of this formula, one from Alexandria in space group Pmmn, lies 17 meV per atom below the crystal."]}, "run_times": {"this_property": ["Our DFT code, r²SCAN single point with density of states, 2 runs (4 atoms, 10×10×10 k-mesh, 19×19×19 k-mesh for the density of states): 5 to 11 s each on 16 vCPUs.", "Of these, the runs added for the analysis of the shells (methods run: r²SCAN) used 80 vCPU-seconds.", "Of these, the runs added for the analysis of the Fermi level (methods run: r²SCAN) used 2.9 vCPU-minutes.", "A calculation may also rest on runs that weren't added for it."]}}